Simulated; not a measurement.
{"formula": "Ba2AuIn", "space_group": "P4/mmm", "property": "optical response and colour of a metal", "method": {"name": "r²SCAN", "program": "dft", "known_error": "In our tests on 21 metals, its reflectance near 633 nm missed the measured one by 4 percentage points in the median, but by 19 to 28 in copper, TiN and AuAl₂, and in an earlier test by 38 in VN."}, "notes": ["The spectrum is that of independent particles, without local fields or spin–orbit coupling. The free electrons' damping isn't calculated, but taken as 0.1 eV. The transitions between bands are smeared by 0.1 eV, and their lifetimes, which would smooth peaks and dips, are left out.", "A reflectance is a flat surface's at normal incidence, and the colour is that of its mirror reflection in daylight. They and ε are means over polarisations. The film is free-standing and has that mean ε, and the sunlight is AM1.5G. The sphere is far smaller than the wavelength, and a value for a range is a mean over photon energy.", "r²SCAN puts the filled d bands of Au too high, so any transitions from them begin too low, in a true metal by some tenths of an eV.", "The lowest plasmon is taken as the first energy at which ε₁ rises through zero with an ε₂ under 2, or under 5 if that zero is sharp. The strongest peak of energy loss can lie far higher. Over 8 eV ε₁ often grazes zero, so the plasmon can be many eV wide, and another zero could have counted. Its energy hasn't been tested against measurement."], "values": {"unscreened_plasma_energy_of_free_electrons_eV": 3.59, "least_unscreened_plasma_energy_over_polarisations_eV": 2.52, "polarisation_of_plasmon_and_onset": "across c", "lowest_plasmon_eV": 8.77, "interband_onset_eV": null, "reflectance_percent": {"450 nm": 52, "550 nm": 54, "633 nm": 54, "650 nm": 55}, "permittivity_at_633_nm": {"ε1": -4.5, "ε2": 11}, "interband_ε2": {"0.5 eV": 59, "0.75 eV": 36, "1 eV": 24, "1.25 eV": 20, "1.5 eV": 15, "2 eV": 11, "3 eV": 4.5, "5 eV": 4.6}, "plasmonic_quality_−ε1/ε2_at_633_nm": 0.42, "colour_CIELAB": {"L*": 78, "a*": -2, "b*": 3, "C*": 4}, "sunlight_absorbed_by_an_opaque_piece_percent": 40, "daylight_through_a_10_nm_film_percent": 40, "width_of_hyperbolic_range_eV": 0.0, "absorption_of_a_small_sphere_in_water_um2_per_um3": {"400 to 700 nm": 36, "700 to 1350 nm": 7.7}, "mean_interband_ε2_from_800_to_2500_nm": 28}, "structure": {"cell": {"a": 4.013, "c": 8.712}, "sites": [["Ba", "2g", 0, 0, 0.2297], ["Au", "1c", 0.5, 0.5, 0], ["In", "1d", 0.5, 0.5, 0.5]], "relaxed_in": "r²SCAN", "starting_structure": "a calculated one from the Alexandria database"}, "ground_state": {"method": "r²SCAN", "program": "dft", "energy_above_hull_meV_per_atom": 55, "magnetic_order": "none"}, "notes_on_the_results": {"notes": ["The free electrons' plasma energy is 3.59 eV (4.0 across c and 2.5 along c). The plasmon is given for light polarised across c, where the crystal conducts best. That polarisation's ε₁ first rises through zero at 3.00 eV, but with an ε₂ of 5.1 that is too damped to count as a plasmon. The lowest zero that is sharp, or has little loss, is the plasmon at 8.77 eV. By axis, the lowest plasmons are: none under 8 eV (a zero at 3.00 eV is too damped) across c and 3.64 eV along c.", "Up to 8 eV, the mean ε₂ of the transitions between bands has a local peak of 5.5 at 4.6 eV. For light polarised across c, the ε₂ of the transitions between bands is already over 1 at 0.3 eV, the lowest energy that is looked at, so no onset is given. A clear window, in which it stays under 1 just above the plasmon, is looked for only where the plasmon lies under 5 eV.", "At 633 nm, depending on the polarisation, it reflects 52% across c and 57% along c, a contrast of 5 points.", "Between 0.5 and 5 eV, a small sphere of it in water absorbs with its most prominent peak at 3.21 eV, where its cross-section for each volume is 63 μm² per μm³ and ε is −2.5 + 2.8i for the polarisation that absorbs most. By 5 eV that cross-section has risen further, to 86. The sphere's plasmon needs ε₁ near −3.5 and a small ε₂.", "From 3.64 eV to 4.14 eV, ε₁ is negative for one polarisation and positive for another, and that is the widest of several such stretches. But to count as hyperbolic it has to be larger in size than ε₂ in both, and no such range is 0.05 eV wide. Within that stretch it comes nearest at 3.77 eV, where ε is −1.9 + 4.8i across c and 0.89 + 2.1i along c."]}, "run_times": {"this_property": ["r²SCAN single point with independent-particle optics (4 atoms, 432 k-points, 76 bands, k·p interpolation between the k-points): 56 s on 4 vCPUs (AMD EPYC)."]}}